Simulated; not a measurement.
{"formula": "CaMgP2O7", "space_group": "P-1", "property": "point defect", "of": {"defect": "Al on Mg's site"}, "method": {"name": "r²SCAN supercell at one k-point, searched from several starting structures in PBEsol, corrected for its size, and set against HSE06's band edges", "program": "VASP 6.6.1, with our DFT code for the band edges and the permittivity, and pydefect 0.10.1 for the correction"}, "notes": ["Charges from +1 to −1 were calculated, in a supercell of 88 atoms whose images lie 9.5 Å apart. There, at one mean-value k-point, away from Γ, VASP relaxed eleven defect structures with PBEsol, and then, with r²SCAN, the best at each charge that the defect held. A relaxation stops, often at its first step in the second functional, once it is predicted to gain under 4 meV more in the first or 8 meV in the second, and that gain is counted. One that runs out of steps may have up to 50 meV left. The size correction (after Kumagai and Oba) uses a static permittivity of 6.8 to 10.7 by axis.", "The remaining notes are on the crystal's structure and ground state.", "The gap in r²SCAN is typically 20 to 30% too narrow, by our tests."], "caution": "Some of these results are doubtful; see the notes after them.", "structure": {"cell": {"a": 6.437, "b": 6.531, "c": 6.622, "alpha": 66.14, "beta": 87.03, "gamma": 82.52}, "sites": [["Ca", "2i", 0.14, 0.2313, 0.3203], ["Mg", "2i", 0.3512, 0.4017, 0.7251], ["P", "2i", 0.142, 0.7307, 0.2493], ["P", "2i", 0.3709, 0.8615, 0.8276], ["O", "2i", 0.029, 0.3949, 0.7828], ["O", "2i", 0.066, 0.8838, 0.3631], ["O", "2i", 0.2195, 0.8947, 0.0169], ["O", "2i", 0.2716, 0.7066, 0.7534], ["O", "2i", 0.3283, 0.5542, 0.3646], ["O", "2i", 0.3743, 0.1023, 0.6575], ["O", "2i", 0.4158, 0.244, 0.063]], "relaxed_in": "r²SCAN", "starting_structure": "a guess, made by putting other elements into another crystal's structure, and relaxing or resizing it with learned potentials"}, "values": {"host_band_gap_eV": 7.22, "stable_charges": [1, 0], "further_charges_may_be_stable": true, "transition_levels": [{"charges": "+1/0", "above_valence_band_eV": null, "below_conduction_band_eV": null}], "formation_energy_with_fermi_level_at_valence_band_top_eV": {"+1": -2.76, "0": null, "-1": 9.99}, "formation_energy_with_fermi_level_in_mid_gap_eV": 0.85, "growth_for_these_energies": {"favours_the_defect": "most", "chemical_potentials_from_elements_at_0_K_eV": {"Al": -3.37, "Mg": -3.17}, "in_equilibrium_with": ["elemental P", "solid Mg₂P₂O₇ from the Materials Project", "solid AlPO₄ from the Materials Project", "solid Mg₃(PO₄)₂ from the Materials Project"]}, "unpaired_electrons": {"+1": 0, "0": 1}}, "ground_state": {"method": "r²SCAN", "program": "our DFT code", "energy_above_hull_meV_per_atom": 0, "magnetic_order": "none"}, "notes_on_the_results": {"notes": ["Aligned by the mean electrostatic potential, HSE06's valence-band top lies 0.85 eV below r²SCAN's, and its conduction-band bottom 0.29 eV above r²SCAN's, whose gap is 6.08 eV with the supercell's settings. Unless it is said below, a deep level stays put while those edges move, so its depth changes by that edge's shift.", "It isn't known whether the defect can turn negative.", "At a charge of +1, it has 6 O at 1.90 to 1.99 Å, where Mg had 6 O at 2.07 to 2.19 Å. At a charge of 0 the defect has the localised electron. 28% of its orbital is on one P, with 54% in all on three O and 8% on one Ca nearby. The P's 4 bonds to O, of 1.50 to 1.60 Å, lengthen by between 0.06 and 0.20 Å. The P moves 0.34 Å relative to those neighbours.", "At a charge of −1 it or the atoms near it can rearrange, but the best such structure that was found misses being stable by 0.31 eV where it comes nearest: it has 3 O at 1.92 to 2.07 Å, where Mg had 6 O at 2.07 to 2.19 Å (of which 3 O are now 2.85 to 3.03 Å away), and lies 0.4 Å off the site.", "The following capture's numbers are only for information, and aren't settled, since the energy of one of its two charges isn't. At a charge of 0 the defect can capture a hole from the valence-band top, which frees 5.23 eV. The atoms then move, by 3.4 amu^½ Å in mass-weighted distance, and give 3.07 eV to phonons, so the emission peaks at 2.16 eV. Of that relaxation, 0.46 eV is the correction for the cell's size, mostly for the ions' polarisation beyond it. The motion and its forces are only those within the cell. By the forces that set off that motion, the phonons' mean energy is 75 meV, and so the Huang–Rhys factor is 41. That makes the band 1.13 eV wide at half its height in the cold, and 1.20 eV at 300 K. The two states' parabolas cross 0.38 eV up, which is the classical barrier to capture without light. Any error in HSE06's gap passes into these energies.", "At a charge of 0 the electron is loosely trapped. In our tests such ones came out up to 1.1 eV deeper than in HSE06, so that charge's energy and levels aren't settled.", "These numbers aren't settled, and are only for information. With the Fermi level at the valence-band top, the formation energy came out at 2.47 eV at a charge of 0. A localised carrier's energy is from an orbital of the distorted cell without it, and moves with its band edge from r²SCAN to HSE06. Counted from the valence-band top, the runs put the level (+1/0) at 5.23 eV.", "O₂ is taken as no richer than at 1000 K and 1 bar, and all else is at 0 K. With the Fermi level less than 2.76 eV above the valence-band top its energy is below zero, so it would form until it had pushed the Fermi level back.", "Only the nearest neighbours are listed, so longer bonds may be left out. HSE06 often makes so wide a gap too narrow, by a few tenths of an eV or, in the widest, by over 2 eV, so levels may lie further from one edge or both than is given, and one just inside the true gap may be missed. The edges' error also passes into the formation energies of charged states, and of those with a shallow or localised carrier."], "on_the_method": {"known_error": "Twenty donors' levels were 0.15 eV from measured ones on average, but the seven deeper than 0.1 eV were 0.4 off and the worst 1.4; formation energies were 0.5 eV off for Schottky and Frenkel pairs, nearly all in halides, and a like calculation of neutral oxygen vacancies was 0.8 eV off."}}, "run_times": {"this_property": ["Our DFT code, r²SCAN single point (22 atoms, 48 k-points): 14 s on 4 vCPUs (AMD EPYC).", "Our DFT code, HSE06 single point with band energies (22 atoms, 3×3×3 k-mesh, bands at 1 k-point): 82 s on 16 vCPUs (AMD EPYC).", "Our DFT code, r²SCAN single point with band energies (22 atoms, 80 k-points, bands at 4 k-points): 12 s on 16 vCPUs (AMD EPYC).", "Our DFT code, r²SCAN DFPT Γ-point phonons, permittivity and Born charges with their ground state (22 atoms, 48 k-points, further k-points of its own for the field's response): 58 s on 16 vCPUs (AMD EPYC).", "pydefect, finite-size charge corrections, 18 runs: 2 to 4 s each on 4 vCPUs (AMD EPYC), summing to 49 s.", "Its runs, timed or not, include those on the perfect crystal, and any on an element, but not those behind its hull of competing phases."]}}